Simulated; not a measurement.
{"property": "adsorption energy", "adsorbate": "Zr(NMe2)4", "adsorbate_name": "tetrakis(dimethylamido)zirconium", "adsorbate_formula": "C8H24N4Zr", "surface": "a free monolayer of WS₂", "series": ["Adsorption of compounds of Zr on a free monolayer of WS₂, changing the ligands", "Adsorption of the compounds M(NMe2)4 on a free monolayer of WS₂, changing the central atom M", "Adsorption of Zr(NMe2)4 on layered materials, changing the material"], "definition": "The energy of the slab with one adsorbate, less those of the relaxed clean slab and the free adsorbate, so that a negative one means binding. It has no zero-point, thermal or spin–orbit term.", "method": "Plane-wave PAW DFT, with a dipole correction and Gaussian smearing of 0.01 eV, extrapolated to none. r²SCAN+rVV10 relaxed the slabs at a cutoff of 570 eV with a shifted 2×2 mesh. rev-vdW-DF2, RPBE-D3, HSE06-D3 and ωB97M-V are self-consistent single points on those structures, at 510 eV (570 for ωB97M-V). D3 is the dftd3 library's, with zero damping for RPBE and Becke–Johnson damping for HSE06. The free adsorbate is in a box, at Γ, relaxed from a conformer that the learned potential OrbMol chose. The DFT code's cutoffs are the middle of a smooth edge, and its single points have its search for lower electronic states. The slab's runs have no spin, and that with the adsorbate was tested for a magnetic state.", "slab": "The sheet has the bulk crystal's lattice, and one atom is held so that it can't drift. Its cell has 32 S and 16 W, and one adsorbate on one side, which is 0.72 per nm².", "search": "The learned potential PET-MAD with D3 and another learned potential proposed poses from 240 starts and 48 further moves. DFT took a few steps in 10 trials, and went on to relax 4. The search was for the whole molecule, and didn't look for its reactions, whose products may lie much lower. Starts were put in contact, so a barrier may lie between the gas and a structure here.", "known_errors": "Against 9 measured energies of hydrocarbons, N₂ and CO on graphite or graphene, r²SCAN+rVV10 passed our check. It missed them by 0.01 eV on average (3% of their mean), and changes between like cases by 0.02 eV (7%). The other methods' errors in the energies were 6% in rev-vdW-DF2 and 6% in RPBE-D3. None of those adsorbates had Zr, so this case counts as unchecked. In 76 adsorptions of molecules on silicon and, less often, its oxide and nitride, mostly weak ones, the mean differences from our values corrected to CCSD(T) were 8% (0.05 eV) for r²SCAN+rVV10, 10% for rev-vdW-DF2, 12% for ωB97M-V, 15% for RPBE-D3 and 17% for HSE06-D3. In 70 random cases, two searches that were at least as thorough as this one differed by over 0.05 eV in five (by up to 1.2 eV, or about 50%), and in a sixth only one of them found a minimum with the molecule whole. So a lower structure is missed in a few per cent or more. In 25 cases, 1.3 to 2 times the area moved the energy by 0.02 eV on average (1%), and 0.19 at most. In 27 cases on nine crystalline faces, a slab half as thick again moved it by 0.01 eV on average (1%) and 0.08 at most, but on rutile TiO₂(110) the thickness moved it by up to 0.3 eV (12%).", "adsorption_energy_eV": {"r²SCAN+rVV10": -0.8, "rev-vdW-DF2": -0.73, "RPBE-D3": -0.86, "HSE06-D3": -1.23, "ωB97M-V": -0.94}, "agreement": "The 5 functionals agree on the sign. They span 0.50 eV, or 62% of r²SCAN+rVV10's value.", "log10_of_the_desorption_rate_per_s": {"about": "Only an estimate, which takes the binding energy for the barrier. Its prefactor of 1e16 per second is assumed, and could be off by two or three powers of ten. Each 0.1 eV of error in the energy is about another, and r²SCAN+rVV10 mostly binds too strongly, so the true rate is probably higher, and may lie outside the range. A reaction may come first.", "150 °C": {"r²SCAN+rVV10": 6, "range_over_the_functionals": [1, 7]}, "300 °C": {"r²SCAN+rVV10": 9, "range_over_the_functionals": [5, 10]}}, "in_r²SCAN+rVV10": {"geometry": {"about": "A bond here is a distance within 0.4 Å of the sum of two covalent radii, or 0.3 Å with H, and a partial one within about 0.7 Å.", "binding": "Its Zr is near enough to the surface's S for a long or partial bond.", "bonds_to_the_surface": {"adsorbate Zr (which had bonds to 4 N) to surface S (which had bonds to 3 W)": {"ang": [3.42], "bond_index_ICOBI": [null]}}, "height_of_its_lowest_N_over_the_outermost_S_ang": 3.06, "its_most_changed_bonds_free_and_adsorbed_ang": {"Zr–N": [[2.058, 2.085], [2.059, 2.076], [2.058, 2.067], [2.058, 2.059]], "C–H": [[1.092, 1.102], [1.098, 1.091], [1.092, 1.098], [1.097, 1.092]]}, "largest_move_in_the_slab_but_for_H_ang": {"S": 0.01}, "shortest_distance_to_its_periodic_images_ang": 5.61}, "parts_of_the_energy_eV": {"straining_the_slab": 0.0, "straining_the_adsorbate": 0.35, "between_its_periodic_images_without_the_slab": -0.01, "joining_the_two_in_those_shapes": -1.14}, "rVV10's_term_within_the_whole_eV": -0.81, "bader_charges_e": {"net_on_the_adsorbate's_atoms": 0.08, "at_its_closest_bonds_before_and_after": {"adsorbate Zr (which had bonds to 4 N)": [2.36, 2.34], "surface S (which had bonds to 3 W)": [-0.73, -0.76]}}, "dipole_of_the_free_adsorbate_debye": 0.03, "shift_of_the_vacuum_level_on_adsorption_eV": -0.23, "structure": {"about": "In Å, from the slab's nearest atom, with z along the outward normal.", "cell_ang": [[12.682, 0.0, 0.0], [-6.341, 10.983, 0.0], [0.0, 0.0, 27.0]], "adsorbate": ["Zr -1.57 -2.75 3.43", "C 1.01 -0.77 3.16", "N -0.40 -1.08 3.15", "C -1.20 0.10 3.39", "H 1.24 0.06 2.47", "H 1.34 -0.45 4.16", "H 1.62 -1.62 2.86", "H -0.87 0.64 4.29", "H -2.25 -0.16 3.55", "H -1.17 0.80 2.55", "C -1.19 -6.00 3.13", "N -0.76 -4.63 3.08", "C 0.65 -4.53 3.41", "H -1.11 -6.42 4.14", "H -2.23 -6.11 2.79", "H -0.58 -6.64 2.47", "H 0.95 -3.48 3.53", "H 1.29 -4.94 2.62", "H 0.89 -5.04 4.35", "C -0.89 -1.81 6.41", "N -1.48 -2.76 5.50", "C -2.07 -3.87 6.22", "H -0.42 -0.99 5.86", "H -0.12 -2.28 7.04", "H -1.64 -1.37 7.09", "H -2.49 -4.61 5.53", "H -1.33 -4.39 6.84", "H -2.88 -3.55 6.88", "C -4.58 -1.49 3.16", "N -3.62 -2.56 3.07", "C -4.26 -3.84 3.33", "H -4.15 -0.54 2.85", "H -5.45 -1.68 2.51", "H -4.97 -1.38 4.19", "H -4.98 -4.10 2.54", "H -3.53 -4.65 3.36", "H -4.80 -3.84 4.29"], "nearest_atoms_of_the_slab": ["S 0.00 0.00 0.00", "S 0.01 -5.49 0.00", "S -4.75 -2.75 0.00", "S -3.17 -5.49 0.01", "S -3.16 0.00 0.01", "S 1.59 -2.75 0.01", "S -1.58 -8.24 0.01", "S 3.17 0.00 0.01", "S -6.34 0.00 0.01", "S -6.34 -5.49 0.01", "S -1.58 2.74 0.01", "S 3.17 -5.49 0.01", "S -1.58 -2.75 0.01", "S 1.59 -8.23 0.01", "S 1.59 2.74 0.01", "S -7.92 -2.74 0.01"]}}, "orbital_levels_from_the_vacuum_eV": {"about": "A thin slab's edges differ from a thick crystal's, and may be those of either face. An empty level within 1.2 eV of the vacuum is left out.", "r²SCAN+rVV10": {"clean_slab_over_the_whole_zone": {"highest_filled": -5.95, "lowest_empty": -3.98}, "free_adsorbate": {"highest_filled": -4.71}, "clean_slab_on_the_mesh": {"highest_filled": -6.01, "lowest_empty": -3.9}, "with_the_adsorbate_on_the_mesh": {"highest_filled": -4.46, "lowest_empty": -3.67, "shares_of_those_on_the_adsorbate": [0.99, 0.0]}}, "HSE06": {"clean_slab_over_the_whole_zone": {"highest_filled": -6.12, "lowest_empty": -3.79}, "free_adsorbate": {"highest_filled": -5.35}, "clean_slab_on_the_mesh": {"highest_filled": -6.19, "lowest_empty": -3.69}, "with_the_adsorbate_on_the_mesh": {"highest_filled": -5.04, "lowest_empty": -3.57, "shares_of_those_on_the_adsorbate": [0.99, 0.0]}}}, "runs_below": "They are those on the slab with its adsorbate, and any that ran out of memory. The references' had like inputs, and are left out with their warnings. The first steps were stopped after six on purpose, which the DFT code can call a failure.", "run_times": ["run in the DFT code that needed more memory, 5 runs: 66 to 1,893 s each on 8 vCPUs (AMD EPYC, Intel Xeon).", "relaxations with a learned potential, and not DFT (85 atoms): 43 s on one shared H100.", "search for poses with the learned potential PET-MAD-S 1.6.0 and D3 (85 atoms): 890 s on 16 vCPUs (Intel Xeon).", "r²SCAN+rVV10 first steps from several poses in the DFT code, 3 runs (85 atoms): 614 to 749 s each on 8 vCPUs (AMD EPYC, Intel Xeon).", "r²SCAN+rVV10 relaxation, 3 runs (85 atoms): 51 to 189 s each on 8 vCPUs (AMD EPYC, Intel Xeon).", "r²SCAN+rVV10 single point, 2 runs (85 atoms): 405 to 615 s each on 16 vCPUs (AMD EPYC, Intel Xeon).", "rev-vdW-DF2 and RPBE single points (85 atoms): 166 s on 8 vCPUs (Intel Xeon).", "HSE06 single point (85 atoms): 387 s on 16 vCPUs (AMD EPYC).", "ωB97M-V single point (85 atoms): 2,292 s on 16 vCPUs (AMD EPYC)."]}